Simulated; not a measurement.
{"title": "Surface group's replacement, on hydroxylated anatase TiO₂(001), with 4.7 terminal OH per nm²: H₂O₂ replaces a surface OH with OOH, releasing H₂O", "sort": "surface group's replacement", "process": "Steps of this sort occur in a surface's treatment before or during atomic layer deposition. These molecules and this surface are one of many combinations that were calculated for comparison, and need not be a working process.", "equation": "OH* + H₂O₂ → OOH* + H₂O", "notation": "A star marks what is bound to the surface.", "surface": "hydroxylated anatase TiO₂(001), with 4.7 terminal OH per nm²", "molecules": ["H₂O₂, hydrogen peroxide", "H₂O, water"], "series": [{"series": "on several surfaces: H₂O₂ replaces a surface OH with OOH, releasing H₂O", "what_changes": "the surface", "here": "hydroxylated anatase TiO₂(001), with 4.7 terminal OH per nm²"}, {"series": "on hydroxylated anatase TiO₂(001), with 4.7 terminal OH per nm²: HY replaces a surface OH with Y, releasing H₂O", "what_changes": "the molecule HY", "here": "H₂O₂"}], "method": {"slab": "The slab was cut from the bulk crystal, with 4 trilayers, of which the lowest 2 are held. Split water has opened every third row of its Ti–O–Ti bridges, at places that were sought with the learned potential PET-MAD and ranked in r²SCAN+rVV10. Its back has the same ending, which is held too. The cell has r²SCAN+rVV10's own lattice constants. The spacing of the opened rows is this cell's, and the slab leaves out the real clean face's reconstruction. One OH in six gives no hydrogen bond. For this record DFT relaxed all but the 63 held atoms of the slab's 126 (Ti₃₆H₁₂O₇₈), in a periodic cell of 11.33 by 11.33 Å at 90° (1.28 nm²) that is 25 Å high.", "dft": "Plane-wave PAW DFT in our DFT code, with a cutoff of 540 eV (around which the plane waves fade out), a 2×2 mesh of k-points shifted from Γ by 0.5 and 0.5 of a step, Gaussian smearing of 0.01 eV and a dipole correction. Each gas is one molecule in a box, at the same cutoff. Structures were converged on r²SCAN+rVV10's own forces, to 0.03 eV/Å unless a doubt says otherwise, by our optimiser, in which a learned potential only chooses the next point. Each energy is then a single point with a search for lower electronic states, magnetic ones included. The values in HSE06-D3(BJ), rev-vdW-DF2, RPBE and ωB97M-V are such single points on r²SCAN+rVV10's structures, and not those methods' own minima or saddles. RPBE has no dispersion term, so can put a state that dispersion binds, as it does a large adsorbed molecule, far too high.", "search": "Paths were searched with the potential PET-MAD (PET-MAD-S 1.6, learned from r²SCAN without spin), with D3(BJ) added. From 4 choices of reacting atoms it relaxed 224 poses with the bonds half made, tried to climb from 32 of them to saddles, and drove the bonds from 20 other starts, and found 41 paths, repeats included. The choices were of these sorts: in place of an OH bonded to one Ti, with the molecule's hydrogen going straight to the OH; in place of an OH bonded to one Ti, with the molecule's proton passed on by an OH bonded to one Ti. A second learned potential made 160 further searches for saddles and relaxed 200 poses of the adsorbed gas. 9 of the lowest paths were then tried in DFT. The record gives one that runs downhill from the gas if there is one, and otherwise the lowest, preferring those without side reactions. Each saddle has a negative curvature in DFT, and was followed down on both sides. A lower path, or another reaction altogether, may exist. Any barrier between the gas and the path's start wasn't searched for in DFT.", "zero_point_terms": "They are harmonic, from the vibrations of 11 atoms at and around the reacting bonds, with all the others held. Each is for r²SCAN+rVV10's own states, and needn't suit a method whose value is between others.", "warnings": "The optimiser's points go through the program's interface for dynamics, which can warn of a trajectory's energy whenever the search jumps to an unrelated structure. A real change of electronic state at a given structure shows against its single point, and is then listed as a doubt."}, "known_errors": ["This sort of step hasn't been checked against measurements. Where 17 of our saddles' energies from the gas were set against experiments, mostly for small molecules on silicon and metals, r²SCAN+rVV10 was off by 0.38 eV on average (70% of their mean size), and too low in 16. On the same structures the error was 0.30 eV (55%) in rev-vdW-DF2, 0.28 eV (51%) in RPBE.", "In 97 random steps of this kind, searched with one potential, a second search with twice the tries found a path more than 0.1 eV lower, or one with no barrier, in 16, where barriers averaged 0.9 eV. Three slower ones hadn't ended, and neither search can find a mechanism that wasn't among its routes.", "On our structures, mostly of non-metals, VASP's single points repeated 133 of r²SCAN+rVV10's barriers to 0.008 eV on average (1% of their mean size), and 159 reaction energies to 0.012 eV (1%). A finer k-mesh moved such values by under 0.01 eV on average (under 1%), and by 0.17 eV at most.", "Energies are electronic ones, extrapolated to no smearing, with no zero-point, thermal or entropy terms and no spin–orbit coupling. They hold for this slab and coverage, and the slab's size wasn't varied for this case."], "doubts": ["Some of these results are doubtful; see the notes after them."], "reacting_bonds": {"site_and_mechanism": "in place of an OH bonded to one Ti, with the molecule's hydrogen going straight to the OH", "bonds_to_form": ["H129–O119", "Ti108–O127"], "bonds_to_break": ["O127–H129"], "bonds_free_to_break_or_stay": ["Ti108–O119"]}, "outcome": "One saddle was found on the path. The path's largest rise is from the adsorbed complex to the products apart.", "values": [{"quantity": "barrier", "definition": "The energy of the saddle less that of the adsorbed complex. The path itself starts 0.43 eV above the latter, and no barrier between those two was calculated.", "eV": {"r²SCAN+rVV10": 0.57, "HSE06-D3(BJ)": 0.91, "rev-vdW-DF2": 0.71, "RPBE": 1.09, "ωB97M-V": 0.67}, "agreement": "The slab's 4 methods with dispersion span 0.34 eV, or 60% of r²SCAN+rVV10's value.", "zero_point_term_to_add_eV": {"r²SCAN+rVV10": -0.09}}, {"quantity": "saddle's energy from the gas", "definition": "The energy of the saddle less that of the reactants apart. It's negative where the saddle lies below the gas's level.", "eV": {"r²SCAN+rVV10": -0.32, "HSE06-D3(BJ)": 0.08, "rev-vdW-DF2": -0.11, "RPBE": 0.77, "ωB97M-V": -0.07}, "agreement": "The slab's 4 methods with dispersion disagree on the sign, and span 0.40 eV, or 125% of r²SCAN+rVV10's value. RPBE, without dispersion, has the opposite sign to r²SCAN+rVV10.", "zero_point_term_to_add_eV": {"r²SCAN+rVV10": 0.01}}, {"quantity": "reverse barrier", "definition": "The energy of the saddle less that of the path's end.", "eV": {"r²SCAN+rVV10": 0.46, "HSE06-D3(BJ)": 0.51, "rev-vdW-DF2": 0.42, "RPBE": 0.38, "ωB97M-V": 0.53}, "agreement": "The slab's 4 methods with dispersion span 0.11 eV, or 24% of r²SCAN+rVV10's value.", "zero_point_term_to_add_eV": {"r²SCAN+rVV10": -0.1}}, {"quantity": "largest rise", "definition": "Each method's own largest rise from one state to a later one, between the reactants and the products, among the states that it calculated. In r²SCAN+rVV10 it's from the adsorbed complex to the products apart.", "eV": {"r²SCAN+rVV10": 0.83, "HSE06-D3(BJ)": 0.94, "rev-vdW-DF2": 0.81, "RPBE": 1.09, "ωB97M-V": 0.76}, "agreement": "The slab's 4 methods with dispersion span 0.18 eV, or 22% of r²SCAN+rVV10's value.", "zero_point_term_to_add_eV": {"r²SCAN+rVV10": -0.12}}, {"quantity": "adsorption energy", "definition": "The energy of the adsorbed complex less that of the reactants apart. It's negative where the gas binds, before it reacts. Only places near the reacting sites were searched.", "eV": {"r²SCAN+rVV10": -0.89, "HSE06-D3(BJ)": -0.83, "rev-vdW-DF2": -0.81, "RPBE": -0.32, "ωB97M-V": -0.73}, "agreement": "The slab's 4 methods with dispersion agree on the sign, and span 0.16 eV, or 18% of r²SCAN+rVV10's value. RPBE, without dispersion, has the same sign as r²SCAN+rVV10.", "zero_point_term_to_add_eV": {"r²SCAN+rVV10": 0.1}}, {"quantity": "reaction energy", "definition": "The energy of the products apart less that of the reactants apart. It's negative where the step releases energy. The surface after was relaxed from this path's end, and may not be in its lowest form.", "eV": {"r²SCAN+rVV10": -0.06, "HSE06-D3(BJ)": 0.11, "rev-vdW-DF2": 0.0, "RPBE": 0.16, "ωB97M-V": 0.03}, "agreement": "The slab's 4 methods with dispersion disagree on the sign, and span 0.17 eV. RPBE, without dispersion, has the opposite sign to r²SCAN+rVV10.", "zero_point_term_to_add_eV": {"r²SCAN+rVV10": -0.02}}, {"quantity": "reaction energy to the lowest product found", "definition": "The same equation's energy, to the lowest product of a separate search over sites and conformers, which a learned potential proposed and DFT relaxed. No path to that product was calculated. This case's series take this value. Its route or site, before it relaxed: in place of an OH bonded to one Ti, with the molecule's hydrogen going straight to the OH. In it Ti108 is bonded to O112, O127, O97, O96, O90 and O128; O127 is bonded to O128 and Ti108.", "eV": {"r²SCAN+rVV10": -0.35, "HSE06-D3(BJ)": -0.2, "rev-vdW-DF2": -0.28, "RPBE": -0.05, "ωB97M-V": -0.24}, "agreement": "The slab's 4 methods with dispersion agree on the sign, and span 0.15 eV, or 43% of r²SCAN+rVV10's value. RPBE, without dispersion, has the same sign as r²SCAN+rVV10."}, {"quantity": "reaction energy before anything leaves", "definition": "The energy of the path's end less that of the reactants apart.", "eV": {"r²SCAN+rVV10": -0.77, "HSE06-D3(BJ)": -0.43, "rev-vdW-DF2": -0.52, "RPBE": 0.39, "ωB97M-V": -0.6}, "agreement": "The slab's 4 methods with dispersion agree on the sign, and span 0.34 eV, or 44% of r²SCAN+rVV10's value. RPBE, without dispersion, has the opposite sign to r²SCAN+rVV10.", "zero_point_term_to_add_eV": {"r²SCAN+rVV10": 0.11}}, {"quantity": "desorption energy of what leaves", "definition": "The energy of the products apart less that of the path's end. It includes the surface's relaxation afterwards, and no barrier to it was searched for.", "eV": {"r²SCAN+rVV10": 0.71, "HSE06-D3(BJ)": 0.53, "rev-vdW-DF2": 0.52, "RPBE": -0.23, "ωB97M-V": 0.63}, "agreement": "The slab's 4 methods with dispersion agree on the sign, and span 0.19 eV, or 27% of r²SCAN+rVV10's value. RPBE, without dispersion, has the opposite sign to r²SCAN+rVV10.", "zero_point_term_to_add_eV": {"r²SCAN+rVV10": -0.14}}], "rate_constants": {"about": "log₁₀ of rates in s⁻¹ over one saddle at one site, by harmonic transition-state theory. Each takes its method's energies, and r²SCAN+rVV10's quantum vibrations of the atoms that the zero-point terms cover, with those under 50 cm⁻¹ raised to that. The spread is that of the methods with dispersion. It isn't the whole error, since tunnelling, other paths, anharmonic motion and the other atoms' entropy are left out. None is given where a barrier is too low for the theory, or from a molecule that the method binds by under 3kT. They haven't been checked against measurements, and aren't rates of growth or etching.", "tables": [{"of": "From the gas over the saddle. It's for a free site and an ideal gas at 1 Torr, and holds while adsorbed molecules mostly desorb again. None is given where they would mostly fill the site. The products lie above this saddle, so the whole step can be far slower.", "rates": [{"celsius": 100, "log10_per_second": {"r²SCAN+rVV10": null, "HSE06-D3(BJ)": -0.3, "rev-vdW-DF2": 2.2, "RPBE": -9.6, "ωB97M-V": 1.7}}, {"celsius": 200, "log10_per_second": {"r²SCAN+rVV10": 4.2, "HSE06-D3(BJ)": -0.1, "rev-vdW-DF2": 1.9, "RPBE": -7.4, "ωB97M-V": 1.5}, "spread_in_decades": 4.3}, {"celsius": 300, "log10_per_second": {"r²SCAN+rVV10": 3.6, "HSE06-D3(BJ)": 0.1, "rev-vdW-DF2": 1.8, "RPBE": -5.9, "ωB97M-V": 1.4}, "spread_in_decades": 3.5}, {"celsius": 400, "log10_per_second": {"r²SCAN+rVV10": 3.3, "HSE06-D3(BJ)": 0.3, "rev-vdW-DF2": 1.7, "RPBE": -4.9, "ωB97M-V": 1.4}, "spread_in_decades": 3.0}]}, {"of": "From the adsorbed complex over the saddle. The molecule can desorb instead, so this doesn't rank gases by how readily they react. The products lie above this saddle, so the whole step can be far slower.", "rates": [{"celsius": 100, "log10_per_second": {"r²SCAN+rVV10": 6.2, "HSE06-D3(BJ)": 1.6, "rev-vdW-DF2": 4.4, "RPBE": -0.8, "ωB97M-V": 4.9}, "spread_in_decades": 4.6}, {"celsius": 200, "log10_per_second": {"r²SCAN+rVV10": 7.6, "HSE06-D3(BJ)": 4.0, "rev-vdW-DF2": 6.2, "RPBE": 2.1, "ωB97M-V": 6.7}, "spread_in_decades": 3.6}, {"celsius": 300, "log10_per_second": {"r²SCAN+rVV10": 8.6, "HSE06-D3(BJ)": 5.6, "rev-vdW-DF2": 7.4, "RPBE": 4.1, "ωB97M-V": 7.8}, "spread_in_decades": 3.0}, {"celsius": 400, "log10_per_second": {"r²SCAN+rVV10": 9.3, "HSE06-D3(BJ)": 6.7, "rev-vdW-DF2": 8.3, "RPBE": 5.4, "ωB97M-V": 8.6}, "spread_in_decades": 2.6}]}, {"of": "Backwards from the path's end over the saddle. The molecule can desorb instead, so this doesn't rank gases by how readily they react.", "rates": [{"celsius": 100, "log10_per_second": {"r²SCAN+rVV10": 8.0, "HSE06-D3(BJ)": 7.3, "rev-vdW-DF2": 8.5, "RPBE": null, "ωB97M-V": 6.9}, "spread_in_decades": 1.6}, {"celsius": 200, "log10_per_second": {"r²SCAN+rVV10": 9.0, "HSE06-D3(BJ)": 8.5, "rev-vdW-DF2": 9.5, "RPBE": null, "ωB97M-V": 8.2}, "spread_in_decades": 1.3}, {"celsius": 300, "log10_per_second": {"r²SCAN+rVV10": 9.7, "HSE06-D3(BJ)": 9.3, "rev-vdW-DF2": 10.1, "RPBE": null, "ωB97M-V": 9.0}, "spread_in_decades": 1.1}, {"celsius": 400, "log10_per_second": {"r²SCAN+rVV10": 10.2, "HSE06-D3(BJ)": 9.8, "rev-vdW-DF2": 10.5, "RPBE": null, "ωB97M-V": 9.6}, "spread_in_decades": 0.9}]}]}, "states": {"about": "All of these are r²SCAN+rVV10's, unless a key names another method. An atom's number is its place in the cell, and a bonded neighbour is any atom within about 1.3 times the sum of the covalent radii, which at a saddle can be a mere contact. Energies count from the surface before the step, with any arriving gas far away. An imaginary wavenumber is from DFT's curvature along a direction that the optimiser's model gave, so its size is a lower limit. Stiff vibrations are the harmonic ones above 1300 cm⁻¹, of the atoms around the reacting bonds alone. A slab's gap and edges are those of the whole thin slab at its k-points, surface states and underside included, so they aren't the material's own. Those points omit Γ, so they can overstate even the slab's gap, and serve only to compare states. Where a molecule has no bound empty level, its LUMO is a state of its box. The dipole is the whole cell's, and is positive where its positive end is on top.", "in_order": [{"state": "the surface before the step", "is": "a minimum", "lengths_Å": {"Ti108–O119": 1.75}, "stiff_vibrations_per_cm": [3107], "bonded_neighbours_Å": {"Ti108": "O119 1.75, O112 1.81, O96 1.97, O97 1.99, O90 2.03", "O119": "H122 0.99, Ti108 1.75"}, "bader_charges_e": {"Ti108": 2.31, "O119": -1.13}, "gap_eV": {"r²SCAN+rVV10": 3.1, "HSE06-D3(BJ)": 4.25}, "band_edges_from_the_vacuum_eV": {"r²SCAN+rVV10": {"highest_filled": -7.99, "lowest_empty": -4.9}, "HSE06-D3(BJ)": {"highest_filled": -8.79, "lowest_empty": -4.54}}, "dipole_e_Å": 0.01}, {"state": "the arriving gas", "is": "a molecule of H₂O₂", "lengths_Å": {"O127–H129": 0.97}, "stiff_vibrations_per_cm": [1332, 1444, 3758, 3761], "bonded_neighbours_Å": {"O127": "H129 0.97, O128 1.45", "H129": "O127 0.97"}, "bader_charges_e": {"O127": -0.57, "H129": 0.57}, "homo_lumo_gap_eV": {"r²SCAN+rVV10": 5.92, "HSE06-D3(BJ)": 7.33}}, {"state": "the adsorbed complex", "is": "a minimum off the path, the lowest that was found with the gas whole, which may lie at another site", "energy_eV": -0.89, "lengths_Å": {"O127–H129": 0.99, "O128–H125": 1.69, "H129–O119": 1.7}, "stiff_vibrations_per_cm": [1499, 1580, 3052, 3197, 3258], "bonded_neighbours_Å": {"O119": "H122 1.00, Ti108 1.80", "H125": "O118 1.00", "O127": "H129 0.99, O128 1.45", "O128": "H130 0.99, O127 1.45", "H129": "O127 0.99"}, "bader_charges_e": {"O119": -1.18, "H125": 0.64, "O127": -0.62, "O128": -0.62, "H129": 0.63, "sum over the atoms from the gas": 0.02}, "gap_eV": {"r²SCAN+rVV10": 2.41, "HSE06-D3(BJ)": 3.74}, "dipole_e_Å": -0.22}, {"state": "the path's start", "is": "a minimum", "energy_eV": -0.46, "lengths_Å": {"H129–O119": 2.21, "Ti108–O127": 2.33, "O127–H129": 1.0, "Ti108–O119": 2.01}, "other_bonds_since_the_reactants": "Ti104–O119 and Ti108–O128 formed"}, {"state": "the saddle", "is": "a saddle", "energy_eV": -0.32, "lengths_Å": {"H129–O119": 1.35, "Ti108–O127": 2.13, "O127–H129": 1.13, "Ti108–O119": 2.26}, "angles_deg": {"O127–H129–O119": 145, "Ti108–O119–H129": 70, "H129–O127–Ti108": 79, "O119–Ti108–O127": 65}, "imaginary_wavenumber_per_cm": 474, "stiff_vibrations_per_cm": [1319, 1578, 1830, 3708, 3720], "bonded_neighbours_Å": {"Ti108": "O112 1.79, O90 1.95, O96 1.96, O97 1.99, O127 2.13, O128 2.25, O119 2.26", "O119": "H122 0.97, Ti104 2.19, Ti108 2.26", "O127": "H129 1.13, O128 1.46, Ti108 2.13", "H129": "O127 1.13"}, "bader_charges_e": {"Ti108": 2.32, "O119": -1.24, "O127": -0.57, "H129": 0.64}, "gap_eV": {"r²SCAN+rVV10": 3.04, "HSE06-D3(BJ)": 4.19}, "dipole_e_Å": 0.26, "other_bonds_since_the_reactants": "Ti104–O119 and Ti108–O128 formed"}, {"state": "the path's end", "is": "a minimum", "energy_eV": -0.77, "lengths_Å": {"H129–O119": 1.0, "Ti108–O127": 1.9, "O127–H129": 2.31, "Ti108–O119": 2.2}, "stiff_vibrations_per_cm": [1606, 3191, 3671, 3685], "bonded_neighbours_Å": {"Ti108": "O112 1.82, O127 1.90, O96 1.97, O90 2.05, O97 2.06, O128 2.14, O119 2.20", "O119": "H122 0.97, H129 1.00, Ti108 2.20, Ti104 2.44", "O127": "O128 1.45, Ti108 1.90", "H129": "O119 1.00"}, "bader_charges_e": {"Ti108": 2.31, "O119": -1.24, "O127": -0.47, "H129": 0.66}, "gap_eV": {"r²SCAN+rVV10": 2.91, "HSE06-D3(BJ)": 4.14}, "dipole_e_Å": 0.25, "other_bonds_since_the_reactants": "Ti104–O119 and Ti108–O128 formed"}, {"state": "the surface after the step", "is": "a minimum", "lengths_Å": {"Ti108–O127": 1.87}, "stiff_vibrations_per_cm": [1301, 3682], "bonded_neighbours_Å": {"Ti108": "O112 1.78, O127 1.87, O97 2.00, O96 2.00, O90 2.03, O128 2.17", "O127": "O128 1.46, Ti108 1.87"}, "bader_charges_e": {"Ti108": 2.28, "O127": -0.47}, "gap_eV": {"r²SCAN+rVV10": 2.96, "HSE06-D3(BJ)": 4.18}, "band_edges_from_the_vacuum_eV": {"r²SCAN+rVV10": {"highest_filled": -7.61, "lowest_empty": -4.66}, "HSE06-D3(BJ)": {"highest_filled": -8.49, "lowest_empty": -4.3}}, "dipole_e_Å": 0.18, "other_bonds_since_the_reactants": "Ti108–O128 formed"}, {"state": "the leaving gas", "is": "a molecule of H₂O", "lengths_Å": {"H129–O119": 0.96}, "stiff_vibrations_per_cm": [1642, 3812, 3914], "bonded_neighbours_Å": {"O119": "H129 0.96, H122 0.96", "H129": "O119 0.96"}, "bader_charges_e": {"O119": -1.13, "H129": 0.57}, "homo_lumo_gap_eV": {"r²SCAN+rVV10": 7.22, "HSE06-D3(BJ)": 7.97}}]}, "structures": {"about": "Positions in Å of the reacting groups and the atoms that hold them, with the vacuum along +z. The slab is periodic in its plane, so two bonded atoms may be printed a cell apart. The minima and saddles are r²SCAN+rVV10's.", "the path's start": "O90 7.54 5.76 13.55; O96 9.45 5.65 15.10; O97 5.59 5.74 15.09; Ti104 7.61 1.53 15.59; Ti108 7.58 5.76 15.49; O112 7.55 7.59 15.98; O119 7.29 3.77 15.49; H122 6.33 3.70 15.49; O127 8.21 5.02 17.60; O128 6.81 5.42 17.56; H129 8.10 4.03 17.53; H130 6.86 6.28 18.01", "the saddle": "O90 7.53 5.73 13.58; O96 9.44 5.69 15.09; O97 5.60 5.72 15.11; Ti104 7.62 1.50 15.62; Ti108 7.54 5.91 15.52; O112 7.55 7.63 16.00; O119 7.32 3.67 15.76; H122 6.36 3.64 15.91; O127 8.17 5.14 17.40; O128 6.78 5.54 17.61; H129 7.89 4.19 16.86; H130 6.91 6.40 18.06", "the path's end": "O90 7.54 5.69 13.60; O96 9.47 5.75 15.10; O97 5.60 5.75 15.13; Ti104 7.59 1.37 15.54; Ti108 7.58 5.94 15.64; O112 7.48 7.71 16.01; O119 7.18 3.77 15.73; H122 6.22 3.72 15.63; O127 8.33 5.49 17.33; O128 6.92 5.63 17.65; H129 7.37 3.50 16.66; H130 6.88 6.52 18.05"}, "notes_on_the_results": {"doubts": ["The path's start lies 0.43 eV above the adsorbed complex. No path up to it was converged, so a higher saddle may lie there. Or a much easier way may start from that complex."]}, "run_times": ["search for the step's paths with the learned potential PET-MAD and D3(BJ) (130 atoms): 5,435 s on 16 vCPUs (AMD EPYC).", "first guesses at the step's saddles with the learned potential PET-MAD and D3(BJ) (130 atoms): 382 s on 16 vCPUs (Intel Xeon).", "searches for saddles and their ends with a learned potential, and not DFT, 3 runs (130 atoms): 22 to 349 s each on one shared H100.", "turning groups about their bonds, with no energies: 4 s on 4 vCPUs (Intel Xeon).", "relaxations with a learned potential, and not DFT, 2 runs (127 to 130 atoms): 36 to 54 s each on one shared H100.", "checks of the proposed structures with the learned potential PET-MAD and D3(BJ), 2 runs (130 atoms): 80 to 448 s each on 8 vCPUs (AMD EPYC, Intel Xeon).", "r²SCAN+rVV10 relaxation in our DFT code, with the learned potential PET-MAD choosing the steps, 11 runs (126 to 130 atoms): 79 to 267 s each on 16 vCPUs (AMD EPYC, Intel Xeon).", "r²SCAN+rVV10 single point in our DFT code, with a search for lower electronic states, 14 runs (126 to 130 atoms): 239 to 697 s each on 16 vCPUs (AMD EPYC, AMD EPYC 9755, Intel Xeon 6975P-C, Intel Xeon Platinum 8175M, Intel Xeon Platinum 8488C).", "r²SCAN+rVV10 relaxation of a molecule in our DFT code, with the learned potential PET-MAD choosing the steps, 2 runs (3 to 4 atoms): 18 to 28 s each on 8 vCPUs (AMD EPYC, Intel Xeon).", "r²SCAN+rVV10 single point of a molecule in our DFT code, with a search for lower electronic states, 2 runs (3 to 4 atoms): 17 to 22 s each on 8 vCPUs (AMD EPYC, AMD EPYC 9755).", "r²SCAN+rVV10 search for saddles and their ends in our DFT code, with the learned potential PET-MAD choosing the steps (130 atoms): 3,594 s on 16 vCPUs (Intel Xeon).", "search for the lowest product with the learned potential PET-MAD and D3(BJ) (130 atoms): 448 s on 16 vCPUs (Intel Xeon).", "rev-vdW-DF2 single point in our DFT code, with a search for lower electronic states, 2 runs (126 to 127 atoms): 119 to 227 s each on 16 vCPUs (AMD EPYC, Intel Xeon).", "RPBE single point in our DFT code, with a search for lower electronic states, 2 runs (126 to 127 atoms): 214 to 330 s each on 16 vCPUs (Intel Xeon).", "HSE06-D3(BJ) single point in our DFT code, with a search for lower electronic states, 2 runs (126 to 127 atoms): 32 to 37 s each on one H100.", "ωB97M-V single point in our DFT code, with a search for lower electronic states, 2 runs (126 to 127 atoms): 80 to 84 s each on one H100.", "rev-vdW-DF2 single point of a molecule in our DFT code, with a search for lower electronic states, 2 runs (3 to 4 atoms): 15 to 57 s each on 8 vCPUs (AMD EPYC, Intel Xeon).", "RPBE single point of a molecule in our DFT code, with a search for lower electronic states, 2 runs (3 to 4 atoms): 8 to 27 s each on 8 vCPUs (AMD EPYC, Intel Xeon).", "HSE06-D3(BJ) single point of a molecule in our DFT code, with a search for lower electronic states, 2 runs (3 to 4 atoms): 15 to 55 s each on 8 vCPUs (AMD EPYC, Intel Xeon).", "ωB97M-V single point of a molecule in our DFT code, with a search for lower electronic states, 2 runs (3 to 4 atoms): 37 to 173 s each on 8 vCPUs (AMD EPYC, Intel Xeon).", "rev-vdW-DF2 single points on 4 structures in our DFT code, with a search for lower electronic states (130 atoms): 545 s on 16 vCPUs (Intel Xeon).", "RPBE single points on 4 structures in our DFT code, with a search for lower electronic states (130 atoms): 369 s on 16 vCPUs (AMD EPYC).", "HSE06-D3(BJ) single points on 4 structures in our DFT code, with a search for lower electronic states (130 atoms): 127 s on one H100.", "ωB97M-V single points on 4 structures in our DFT code, with a search for lower electronic states (130 atoms): 316 s on one H100.", "r²SCAN+rVV10 force constants by finite differences in our DFT code, 5 runs (126 to 130 atoms): 877 to 1,604 s each on 16 vCPUs (AMD EPYC, Intel Xeon).", "r²SCAN+rVV10 force constants by finite differences in our DFT code, 2 runs (3 to 4 atoms): 62 to 151 s each on 8 vCPUs (AMD EPYC, Intel Xeon)."]}